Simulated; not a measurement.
{"material": "amorphous SiO₂/largely crystalline HfO₂ with an oxide layer of 75% Y and 25% B", "family": "dipole layers between amorphous silica and largely crystalline hafnia", "design": {"dopant": "Y", "codopant": "B", "share": 25}, "added_cations_1e14_per_cm2": {"B": 1.81, "Y": 5.44}, "method": "Learned potentials made this structure. NEP89 quenched the two films, and PET-MAD relaxed them, and then, with every mass set to 25 u, melted the middle of the stack at 5000 K, held it at 3200 K for 4.5 ps, cooled it to 1400 K in 9 ps and then to 100 K, and relaxed it. r²SCAN at 500 eV (PAW, Γ point, dipole correction) then relaxed it for up to 12 steps, towards 0.12 eV/Å. Atoms tagged 0 stayed where the potentials put them, and those tagged 2 moved as one body. The undoped stacks' and crystalline oxides' values were calculated beforehand in the DFT code, with the same PAW files. A threshold shift is the vacuum step of a blank, which is the same stack with a layer of HfO₂, less this stack's.", "check_against_measurements": "This method missed its check: for six elements, differences between mean shifts were 0.32 V off, where 0.25 was allowed and predicting no change gives 0.44. That supports a large change's direction, and not its size. The other quantities are unchecked. No measured shift was compared for B. Measured with Y alone, in other stacks: −0.14 V for 0.1 nm of its oxide, and −0.22 V for 0.7 nm (Zheng et al., IEEE Transactions on Electron Devices, 2022).", "limits": "There is no silicon channel, gate metal or fixed charge, and the layer was put at the interface by hand. The potentials have no explicit long-range electrostatics. PET-MAD's energies favour large dipoles more than r²SCAN's do, so it probably exaggerates differences between layers. The slab's free faces can set its gap. The melt's height is fixed by an assumed volume for each oxide, which the added thickness mostly repeats.", "note": "This is one small glass. Its step scatters from glass to glass by 0.6 to 1.2 V, depending on the layer, so only the mean of many is a prediction. A state's shares are as the DFT code divides it among the atoms, and another division would give other shares.", "zero_of_the_shifts": "The blank only adds HfO₂ to HfO₂, which should shift nothing, yet its vacuum step lies 0.26 ± 0.05 V from that of the stack with no layer, for an unknown cause. So the zero of these shifts is unsure by about that much, and those from the blank were mostly more negative than the measured ones.", "threshold_shift_of_all_cells_V": {"mean": -0.289, "standard_error": 0.069, "cells": 127, "mean_from_the_stack_with_no_layer": -0.021}, "r2SCAN": {"vacuum_step_hafnia_less_silica_eV": 0.115, "slab_gap_eV": 3.735, "highest_filled_state_shares": {"O": 0.94, "Si": 0.0, "Hf": 0.02, "Y": 0.02, "B": 0.01}, "lowest_empty_state_shares": {"O": 0.66, "Si": 0.25, "Hf": 0.0, "Y": 0.09, "B": 0.0}, "threshold_shift_V": -0.569, "largest_force_left_eV_per_angstrom": 0.103, "dopants": {"B": {"effective_coordination_number": 3.09, "oxygen_bond_angstrom": 1.406, "share_of_its_oxygens_on_Si": 0.14, "share_of_its_oxygens_on_Hf": 0.57}, "Y": {"effective_coordination_number": 5.25, "oxygen_bond_angstrom": 2.27, "share_of_its_oxygens_on_Si": 0.52, "share_of_its_oxygens_on_Hf": 0.52}}, "Si_O_Si_bridges": 42, "oxygens_on_one_Si": 12, "O_O_bonds": 0}, "structure_from_the_learned_potentials": {"cell_angstrom": [10.5, 10.5, 29.0], "elements": "O O Si Si Si O O O Si O O Si O O Si O Si O Si Si O O O O O Si O Si O O O O Si O Si Si O O Si O O O O Si O O O O O O Si O O Si O O O O O O Si O Si O Si Si O O O Si Si O O O O O O O Hf O O Hf O Hf O Hf Hf O Hf O Hf Hf O O Hf O O O Hf O O O O O O Hf O O Hf O O Hf O O Hf O Hf O Hf O Hf Hf Hf O Hf O Hf O O O Hf O O O O O O O O O Hf O O Hf O Y O O O Y Y Y O B O O O B O Y O O Y O", "tags": "11100011100110011011101000011110000000100010011110101111001111101011100022111121112122111221121122212221122111211111211112212211121212112211111211111111111111111111", "positions_angstrom": [[6.073, 0.489, 11.025], [8.908, 3.3, 14.236], [1.041, 9.594, 12.838], [5.177, 0.056, 6.763], [10.236, 8.836, 7.148], [8.065, 0.122, 8.462], [6.864, 8.859, 16.216], [1.236, 0.969, 10.202], [7.662, 2.296, 14.484], [1.141, 4.42, 7.542], [4.697, 5.555, 5.582], [3.547, 6.844, 12.333], [5.579, 4.554, 10.398], [2.021, 5.082, 5.177], [1.091, 3.98, 5.976], [2.067, 6.245, 12.691], [6.176, 0.354, 12.696], [6.965, 6.523, 6.725], [8.974, 9.929, 9.607], [4.765, 3.998, 9.169], [1.346, 6.496, 9.503], [5.476, 10.496, 8.326], [8.168, 6.698, 9.146], [4.266, 1.364, 6.364], [8.49, 2.088, 6.733], [3.159, 6.142, 5.708], [2.283, 10.496, 5.392], [5.168, 0.84, 9.709], [4.283, 7.94, 13.176], [0.148, 2.984, 11.538], [2.264, 9.121, 9.149], [9.384, 10.019, 6.353], [2.674, 8.983, 5.906], [4.204, 9.258, 6.483], [2.622, 1.268, 6.376], [8.585, 3.684, 6.389], [8.774, 4.814, 7.57], [2.877, 6.382, 7.295], [2.341, 0.238, 9.34], [6.706, 0.15, 6.156], [2.934, 7.616, 5.024], [1.292, 8.655, 6.737], [4.745, 0.712, 13.394], [8.154, 0.487, 6.884], [1.854, 2.555, 5.797], [9.286, 0.688, 10.58], [3.169, 4.508, 9.163], [8.32, 8.795, 10.572], [6.91, 4.476, 12.665], [9.471, 7.399, 6.956], [6.004, 5.333, 11.717], [7.084, 4.106, 5.798], [6.624, 6.798, 11.293], [0.085, 1.413, 11.2], [5.015, 2.398, 9.22], [1.072, 8.661, 11.419], [10.009, 3.853, 5.543], [5.543, 4.683, 7.946], [2.667, 1.302, 15.036], [9.156, 6.381, 11.617], [8.077, 7.181, 10.685], [4.025, 1.066, 17.545], [3.541, 0.093, 14.34], [2.164, 1.002, 7.936], [1.986, 7.977, 10.233], [2.068, 5.464, 8.358], [0.418, 0.671, 12.628], [3.681, 0.454, 10.178], [7.3, 1.453, 13.125], [8.352, 6.4, 7.588], [6.032, 5.204, 6.472], [10.206, 9.215, 8.729], [9.403, 3.215, 22.332], [1.897, 10.075, 21.713], [9.923, 1.584, 20.476], [8.247, 1.177, 15.566], [9.519, 9.105, 16.818], [0.274, 4.944, 13.554], [3.34, 8.476, 22.161], [9.158, 7.159, 15.099], [7.666, 6.877, 18.612], [7.893, 8.994, 17.883], [9.982, 8.559, 23.976], [5.972, 3.68, 21.035], [1.928, 1.48, 23.638], [3.109, 1.439, 21.975], [9.254, 1.842, 17.358], [5.091, 5.625, 21.122], [5.571, 8.076, 14.71], [4.157, 3.257, 22.127], [8.714, 1.296, 22.127], [0.62, 10.494, 20.073], [2.354, 6.508, 18.034], [6.838, 4.631, 22.872], [5.957, 10.3, 21.118], [0.61, 0.781, 18.155], [9.794, 6.909, 22.09], [7.24, 7.622, 23.903], [5.965, 6.495, 22.951], [2.468, 4.292, 14.221], [9.908, 10.05, 21.836], [1.532, 3.431, 21.838], [2.009, 8.527, 23.791], [6.807, 1.822, 21.371], [4.457, 4.06, 16.706], [0.654, 6.802, 23.551], [1.751, 6.691, 21.853], [2.144, 1.535, 20.205], [6.092, 7.153, 19.879], [1.465, 6.301, 15.151], [1.92, 4.906, 23.861], [2.06, 1.607, 17.028], [7.893, 3.472, 17.514], [10.106, 3.384, 18.437], [8.869, 5.029, 18.661], [4.855, 6.582, 18.462], [8.748, 5.119, 22.092], [6.943, 9.068, 19.837], [1.045, 3.32, 19.807], [10.255, 6.331, 17.902], [1.23, 6.887, 19.726], [3.051, 5.052, 22.152], [0.54, 3.264, 23.532], [8.004, 0.513, 18.194], [8.41, 8.418, 22.498], [9.924, 1.298, 23.819], [0.304, 7.43, 16.285], [10.28, 5.144, 20.276], [7.726, 4.464, 20.322], [7.407, 10.212, 22.495], [3.714, 4.902, 18.354], [9.944, 5.089, 23.872], [2.24, 3.294, 18.08], [5.424, 8.267, 21.714], [7.469, 6.82, 21.481], [4.555, 9.359, 18.32], [3.97, 6.642, 23.213], [4.336, 10.4, 22.399], [4.323, 6.87, 15.78], [0.225, 8.592, 19.623], [3.511, 8.03, 17.179], [2.502, 4.894, 20.094], [2.934, 8.053, 20.276], [0.716, 10.148, 23.425], [6.324, 2.992, 15.12], [8.63, 9.366, 14.785], [3.37, 7.38, 10.795], [4.166, 9.55, 15.414], [6.715, 9.451, 13.381], [0.454, 5.2, 11.459], [5.885, 2.565, 17.325], [4.846, 4.787, 14.719], [6.494, 6.334, 14.489], [1.608, 5.436, 14.09], [0.098, 8.998, 13.94], [1.776, 8.769, 16.725], [2.547, 9.891, 13.25], [4.456, 0.188, 18.528], [5.175, 3.654, 19.211], [0.75, 2.783, 14.037], [0.365, 2.186, 16.037], [4.889, 0.758, 19.71], [8.478, 5.497, 13.886], [4.525, 5.526, 12.436]]}, "structure_after_r2SCAN": {"cell_angstrom": [10.5, 10.5, 29.0], "elements": "O O Si Si Si O O O Si O O Si O O Si O Si O Si Si O O O O O Si O Si O O O O Si O Si Si O O Si O O O O Si O O O O O O Si O O Si O O O O O O Si O Si O Si Si O O O Si Si O O O O O O O Hf O O Hf O Hf O Hf Hf O Hf O Hf Hf O O Hf O O O Hf O O O O O O Hf O O Hf O O Hf O O Hf O Hf O Hf O Hf Hf Hf O Hf O Hf O O O Hf O O O O O O O O O Hf O O Hf O Y O O O Y Y Y O B O O O B O Y O O Y O", "tags": "11100011100110011011101000011110000000100010011110101111001111101011100022111121112122111221121122212221122111211111211112212211121212112211111211111111111111111111", "positions_angstrom": [[6.063, 0.461, 10.998], [8.884, 3.248, 14.226], [1.002, 9.578, 12.797], [5.177, 0.056, 6.763], [10.236, 8.836, 7.148], [8.065, 0.122, 8.462], [6.816, 8.761, 16.166], [1.214, 0.966, 10.174], [7.623, 2.254, 14.442], [1.141, 4.42, 7.542], [4.697, 5.555, 5.582], [3.532, 6.811, 12.29], [5.569, 4.542, 10.387], [2.021, 5.082, 5.177], [1.091, 3.98, 5.976], [2.053, 6.228, 12.66], [6.147, 0.32, 12.666], [6.965, 6.523, 6.725], [8.97, 9.927, 9.607], [4.758, 3.992, 9.163], [1.323, 6.493, 9.476], [5.476, 10.496, 8.326], [8.163, 6.701, 9.137], [4.266, 1.364, 6.364], [8.49, 2.088, 6.733], [3.159, 6.142, 5.708], [2.283, 10.496, 5.392], [5.153, 0.836, 9.705], [4.276, 7.923, 13.1], [0.134, 2.99, 11.505], [2.274, 9.113, 9.129], [9.384, 10.019, 6.353], [2.674, 8.983, 5.906], [4.204, 9.258, 6.483], [2.622, 1.268, 6.376], [8.585, 3.684, 6.389], [8.774, 4.814, 7.57], [2.877, 6.382, 7.295], [2.329, 0.229, 9.339], [6.706, 0.15, 6.156], [2.934, 7.616, 5.024], [1.292, 8.655, 6.737], [4.7, 0.68, 13.329], [8.154, 0.487, 6.884], [1.854, 2.555, 5.797], [9.276, 0.682, 10.582], [3.166, 4.503, 9.147], [8.298, 8.799, 10.556], [6.976, 4.472, 12.572], [9.471, 7.399, 6.956], [6.006, 5.332, 11.696], [7.084, 4.106, 5.798], [6.589, 6.808, 11.25], [0.077, 1.419, 11.185], [4.997, 2.39, 9.2], [1.04, 8.654, 11.37], [10.009, 3.853, 5.543], [5.543, 4.683, 7.946], [2.619, 1.24, 14.983], [9.135, 6.405, 11.606], [8.056, 7.188, 10.676], [3.948, 0.953, 17.511], [3.506, 0.047, 14.282], [2.164, 1.002, 7.936], [1.973, 7.968, 10.209], [2.068, 5.464, 8.358], [0.435, 0.68, 12.604], [3.667, 0.455, 10.173], [7.261, 1.433, 13.074], [8.352, 6.4, 7.588], [6.032, 5.204, 6.472], [10.206, 9.215, 8.729], [9.301, 3.063, 22.266], [1.795, 9.924, 21.647], [9.808, 1.431, 20.399], [8.188, 1.108, 15.501], [9.446, 9.047, 16.812], [0.241, 4.927, 13.547], [3.237, 8.324, 22.096], [9.141, 7.116, 15.088], [7.557, 6.756, 18.551], [7.798, 8.895, 17.851], [9.879, 8.407, 23.91], [5.874, 3.525, 20.983], [1.826, 1.329, 23.572], [3.006, 1.287, 21.909], [9.173, 1.721, 17.318], [4.993, 5.479, 21.057], [5.517, 8.028, 14.674], [4.055, 3.106, 22.062], [8.612, 1.144, 22.061], [0.516, 10.346, 20.022], [2.242, 6.374, 17.962], [6.736, 4.48, 22.806], [5.853, 10.158, 21.072], [0.484, 0.666, 18.115], [9.692, 6.757, 22.025], [7.138, 7.47, 23.837], [5.863, 6.344, 22.885], [2.426, 4.284, 14.217], [9.806, 9.898, 21.77], [1.43, 3.279, 21.772], [1.906, 8.375, 23.726], [6.707, 1.672, 21.299], [4.361, 3.943, 16.651], [0.552, 6.65, 23.486], [1.649, 6.539, 21.787], [2.035, 1.383, 20.14], [5.992, 7.013, 19.822], [1.419, 6.312, 15.124], [1.818, 4.754, 23.795], [1.968, 1.431, 16.986], [7.804, 3.371, 17.45], [10.012, 3.268, 18.372], [8.764, 4.898, 18.608], [4.741, 6.439, 18.408], [8.645, 4.967, 22.027], [6.857, 8.94, 19.79], [0.941, 3.165, 19.742], [10.158, 6.211, 17.861], [1.117, 6.731, 19.677], [2.949, 4.9, 22.086], [0.437, 3.112, 23.466], [7.82, 0.431, 18.094], [8.308, 8.267, 22.432], [9.821, 1.147, 23.754], [0.246, 7.377, 16.316], [10.17, 5.001, 20.221], [7.616, 4.32, 20.252], [7.305, 10.06, 22.43], [3.604, 4.745, 18.305], [9.842, 4.938, 23.807], [2.143, 3.129, 18.024], [5.322, 8.115, 21.648], [7.366, 6.673, 21.416], [4.503, 9.249, 18.269], [3.867, 6.49, 23.147], [4.233, 10.248, 22.334], [4.257, 6.815, 15.721], [0.114, 8.442, 19.565], [3.438, 7.893, 17.184], [2.388, 4.752, 20.026], [2.831, 7.911, 20.2], [0.613, 9.997, 23.36], [6.284, 2.959, 15.059], [8.58, 9.325, 14.768], [3.35, 7.341, 10.749], [4.141, 9.512, 15.346], [6.684, 9.423, 13.354], [0.414, 5.206, 11.472], [5.809, 2.454, 17.268], [4.765, 4.743, 14.716], [6.435, 6.281, 14.432], [1.565, 5.424, 14.091], [0.012, 9.001, 13.864], [1.738, 8.736, 16.744], [2.513, 9.819, 13.211], [4.367, 0.078, 18.498], [5.076, 3.515, 19.148], [0.716, 2.756, 14.036], [0.296, 2.056, 15.995], [4.738, 0.638, 19.704], [8.436, 5.447, 13.913], [4.519, 5.497, 12.412]]}, "run_times": ["melt and quench of 2 cells with the learned potential PET-MAD, 64 runs (164 atoms): 1,966 to 5,581 s each on 4 vCPUs (AMD EPYC, Intel Xeon).", "r²SCAN relaxation, 127 runs (164 atoms): 121 to 955 s each on 16 vCPUs (AMD EPYC, Intel Xeon).", "HSE06 single point, 4 runs (164 atoms): 541 to 671 s each on 16 vCPUs (AMD EPYC)."]}